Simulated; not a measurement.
{"formula": "Ba2NiTeO6", "space_group": "Fm-3m", "property": "band gap", "method": {"name": "HSE06, without phonons or spin–orbit coupling, but for the values that name the coupling", "program": "dft", "known_error": "In our tests on 44 magnetic insulators of 3d metals, HSE06 missed the measured gap, mostly an edge of absorption, by 0.7 eV on average, and was usually too wide."}, "notes": ["Whether the gap is direct is judged in the zone of the magnetic cell, which is twice as large as the crystal's primitive cell and folds its bands.", "Excitations within a partly filled d shell can absorb light far below this gap.", "That is with the moments along c, and is only an estimate, since a magnet's band edges may be other states in the two methods.", "The remaining notes are on the crystal's structure and ground state.", "r²SCAN+U can choose the wrong magnetic order, or give one to a crystal that really has none."], "values": {"band_gap_eV": 3.35, "gap_type": "direct", "least_direct_gap_eV": 3.35, "band_gap_with_spin_orbit_eV": 3.35, "sizes_of_the_largest_moments_within_atomic_spheres_μB": {"Ni": 1.74}}, "structure": {"cell": {"a": 8.119}, "sites": [["Ba", "8c", 0.25, 0.25, 0.25], ["Ni", "4a", 0, 0, 0], ["Te", "4b", 0.5, 0.5, 0.5], ["O", "24e", 0.2611, 0, 0]], "relaxed_in": "r²SCAN+U (U = 2.4 eV on Ni)", "starting_structure": "a calculated one from the Alexandria database"}, "ground_state": {"method": "r²SCAN+U", "program": "dft", "energy_above_hull_meV_per_atom": 6, "band_gap_eV": 2.27, "band_gap_with_spin_orbit_eV": 2.27, "magnetic_order": "antiferromagnetic"}, "notes_on_the_results": {"notes": ["Spin–orbit coupling doesn't change the gap in r²SCAN+U on this structure, and so is taken not to change HSE06's.", "The remaining notes are on the crystal's structure and ground state.", "The crystal lies 6 meV per atom above another structure of this formula, a measured one (COD 1537536) in space group R-3m."]}, "run_times": {"this_property": ["HSE06 single point (20 atoms, 32 k-points, spin-polarised): 23 s on 16 vCPUs (AMD EPYC)."]}}